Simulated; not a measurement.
{"material": "amorphous Ga₅₇Sn₄₃ oxide", "family": "amorphous oxide semiconductors", "design": {"base": "Sn", "second": "Ga", "second_percent": 57, "third": null, "third_percent": 0, "fourth": null, "fourth_percent": 0}, "nominal_atomic_percent": {"Ga": 20.99, "O": 63.17, "Sn": 15.84}, "method": "One cell of this glass, which learned potentials quenched from the melt and DFT then relaxed. One cell's values scatter about the glass's. Springs kept the hot anions from pairing. So fast a quench leaves more disorder than a real glass has, and the composition may really crystallise or unmix. VASP then calculated the cells in r²SCAN+rVV10 at one k-point, without spin. A cell counts as relaxed if no force is over 0.15 eV/Å. A learned potential proposes how the ions follow a strain or a field, and directions in which it slides are pinned. That can leave one cell's modulus a fifth too high. The moduli are Voigt's averages, an upper bound. Neighbours are counted within 1.32 times the cation's usual distance to its three nearest anions, and their means are over the cations. The mean bond length averages each kind of bond's median. The formation energy is from the elements' crystals and molecules, whose runs had their own cutoff and k-meshes, with no correction. The electrons' responses are plain r²SCAN's. ε∞ is from our DFT code, by perturbation theory on a 3×3×3 mesh, with the cells as VASP had relaxed them. The ions' part of κ is VASP's, with Born charges from a finite field at one k-point. The spectrum is VASP's, of independent electrons on a 3×3×3 mesh, with the empty bands raised by HSE06's shift. Tauc's line is fitted where α is 30,000 to 200,000 per cm, and no gap is given where it ends well below the cells' lowest transitions. The index is at 633 nm, from our DFT code's ε∞, with that spectrum's dispersion.", "check_against_measurements": {"summary": "Against measurements on dense films and bulk glasses of oxides and oxynitrides, this method's mean error, and its root-mean-square error in a change, were: density 1% low and 5% (45 cases); Young's modulus 18% low and 21% (29 cases); index 1% high and 3% (34 cases); dielectric constant κ 3% low and 37% (76 cases); Tauc gap 13% low and 23% (31 cases, and 1 with no value). Over amorphous materials of all sorts, they were 1% high and 2% for 50 bond lengths, and 1% high and 13% for 53 coordination numbers. No formation energy or thermal conductivity was compared. Those cases had ε∞ from VASP's finite field at one k-point, so the index and κ with our DFT code's ε∞ haven't been compared with measurements.", "properties": {"density": {"bar": "met", "least_change_taken_as_resolved": "12%"}, "Young's modulus": {"bar": "missed, with an error in a change of 21% (23% among films), against a bar of 11% and 64% for predicting no change", "least_change_taken_as_resolved": "26%"}, "refractive index": {"bar": "missed, with an error in a change of 4.1% among films, against a bar of 3.5% and 19% for predicting no change", "least_change_taken_as_resolved": "7%"}, "dielectric constant κ": {"bar": "missed, with an error in a change of 37% (45% among films), against a bar of 15% and 90% for predicting no change", "least_change_taken_as_resolved": "57%"}, "mean bond length": {"bar": "missed, with an error in a change of 2.7% among films, against a bar of 2% and 22% for predicting no change", "least_change_taken_as_resolved": "4%"}, "mean coordination number": {"bar": "missed, with an error in a change of 13% (15% among films), against a bar of 10% and 69% for predicting no change", "least_change_taken_as_resolved": "17%"}}}, "atoms_in_the_cell": {"Ga": 20, "O": 62, "Sn": 16}, "density_g_per_cm3": 5.811, "youngs_modulus_gpa": 113.864, "mean_coordination": 5.111, "mean_bond_length_angstrom": 1.971, "formation_energy_ev_per_atom": -1.867, "static_dielectric_constant": 13.058, "refractive_index": 2.017, "bulk_modulus_gpa": 79.593, "shear_modulus_gpa": 45.128, "electronic_dielectric_constant": 3.905, "hse06_gap_between_levels_at_gamma_ev": 2.671, "failures": [], "structure_from_the_learned_potential": {"cubic_cell_side_angstrom": 10.703, "positions_angstrom": {"Ga": [[2.785, 4.655, 0.091], [5.652, 2.612, 2.849], [8.607, 2.855, 9.83], [4.432, 3.017, 8.691], [7.141, 10.633, 2.957], [7.243, 4.343, 7.883], [1.039, 5.698, 8.229], [9.951, 9.893, 8.303], [4.173, 6.109, 7.288], [10.23, 7.494, 6.663], [7.809, 10.221, 10.586], [4.387, 5.047, 3.95], [2.065, 2.923, 2.754], [8.181, 9.97, 5.606], [5.169, 10.4, 8.855], [1.121, 8.766, 4.255], [1.419, 1.208, 8.127], [2.659, 3.889, 6.178], [10.23, 0.503, 3.161], [6.164, 4.539, 0.371]], "O": [[1.171, 8.128, 6.002], [2.796, 10.431, 0.983], [10.206, 6.645, 8.218], [6.127, 5.705, 3.829], [0.163, 2.216, 2.712], [9.585, 3.689, 0.5], [7.654, 9.461, 1.578], [3.749, 10.252, 4.765], [8.941, 3.405, 8.015], [10.277, 0.968, 7.966], [4.747, 1.246, 9.728], [9.281, 6.959, 0.821], [0.71, 10.591, 4.556], [6.425, 9.331, 9.686], [6.938, 3.531, 1.787], [0.907, 9.153, 8.718], [5.516, 6.442, 8.508], [3.784, 2.285, 5.899], [1.002, 4.869, 6.515], [1.124, 2.214, 6.374], [10.511, 9.901, 1.842], [3.774, 5.317, 5.596], [2.746, 1.277, 3.279], [4.094, 7.966, 6.444], [1.157, 7.783, 0.505], [0.107, 7.49, 3.444], [2.388, 10.673, 7.091], [7.889, 1.292, 10.274], [8.127, 1.05, 6.332], [3.864, 9.078, 9.057], [4.015, 6.486, 2.867], [5.51, 0.791, 2.322], [1.707, 5.398, 1.671], [9.851, 4.94, 2.8], [2.633, 2.351, 8.88], [2.498, 8.735, 3.022], [6.232, 6.374, 0.653], [2.322, 2.981, 0.923], [5.472, 8.933, 3.462], [8.455, 1.306, 2.795], [3.521, 6.366, 10.694], [6.022, 2.859, 7.681], [4.543, 3.862, 10.414], [9.456, 9.602, 10.014], [9.455, 3.401, 4.924], [6.361, 2.854, 4.504], [6.539, 0.036, 4.775], [9.328, 9.123, 6.804], [8.91, 9.812, 3.905], [9.464, 6.318, 5.436], [7.062, 8.317, 5.812], [2.534, 6.764, 8.064], [3.513, 4.39, 7.843], [1.089, 4.883, 9.881], [4.574, 8.436, 1.162], [7.776, 7.35, 3.237], [1.111, 0.739, 10.028], [4.123, 3.626, 2.835], [6.866, 5.302, 6.472], [5.48, 10.683, 7.055], [7.326, 4.247, 9.705], [1.804, 4.018, 4.237]], "Sn": [[2.487, 8.682, 7.548], [10.6, 5.536, 0.77], [2.69, 7.254, 1.624], [2.388, 0.936, 5.26], [9.696, 2.278, 6.536], [5.044, 7.602, 10.016], [8.999, 3.161, 2.406], [5.875, 7.26, 2.417], [5.988, 1.704, 6.017], [2.932, 1.392, 10.646], [3.897, 10.198, 2.678], [9.304, 8.266, 2.342], [5.279, 9.218, 5.517], [0.053, 4.93, 4.65], [0.755, 9.631, 0.066], [7.495, 6.462, 5.065]]}}, "structure_relaxed_by_dft": {"cubic_cell_side_angstrom": 10.699, "positions_angstrom": {"Ga": [[2.787, 4.651, 0.074], [5.65, 2.595, 2.833], [8.616, 2.85, 9.818], [4.438, 3.011, 8.697], [7.135, 10.614, 2.956], [7.231, 4.374, 7.896], [1.032, 5.699, 8.219], [9.953, 9.922, 8.312], [4.175, 6.097, 7.283], [10.205, 7.508, 6.697], [7.805, 10.205, 10.586], [4.382, 5.024, 3.949], [2.07, 2.928, 2.747], [8.18, 9.987, 5.605], [5.17, 10.401, 8.857], [1.126, 8.748, 4.266], [1.417, 1.21, 8.12], [2.635, 3.883, 6.172], [10.227, 0.488, 3.161], [6.168, 4.543, 0.384]], "O": [[1.164, 8.118, 6.016], [2.782, 10.408, 0.978], [10.188, 6.654, 8.259], [6.121, 5.699, 3.831], [0.168, 2.206, 2.714], [9.592, 3.669, 0.508], [7.648, 9.435, 1.579], [3.738, 10.23, 4.757], [8.947, 3.435, 7.999], [10.268, 1.0, 7.946], [4.747, 1.245, 9.746], [9.274, 6.952, 0.812], [0.714, 10.582, 4.564], [6.424, 9.308, 9.68], [6.947, 3.531, 1.796], [0.911, 9.153, 8.719], [5.521, 6.422, 8.517], [3.8, 2.279, 5.884], [0.973, 4.88, 6.501], [1.15, 2.234, 6.359], [10.529, 9.862, 1.858], [3.754, 5.325, 5.59], [2.741, 1.263, 3.267], [4.103, 7.967, 6.453], [1.148, 7.76, 0.509], [0.124, 7.428, 3.465], [2.389, 10.668, 7.086], [7.867, 1.283, 10.234], [8.141, 1.096, 6.289], [3.857, 9.079, 9.063], [4.016, 6.461, 2.851], [5.501, 0.773, 2.313], [1.705, 5.383, 1.664], [9.842, 4.958, 2.777], [2.635, 2.344, 8.88], [2.493, 8.718, 3.019], [6.237, 6.384, 0.658], [2.317, 2.972, 0.912], [5.474, 8.924, 3.474], [8.453, 1.293, 2.78], [3.518, 6.377, 10.68], [6.03, 2.861, 7.687], [4.55, 3.873, 10.412], [9.463, 9.603, 10.027], [9.474, 3.45, 4.89], [6.36, 2.863, 4.492], [6.536, 0.043, 4.778], [9.316, 9.146, 6.816], [8.921, 9.794, 3.905], [9.437, 6.33, 5.465], [7.059, 8.319, 5.822], [2.535, 6.763, 8.069], [3.5, 4.38, 7.842], [1.086, 4.867, 9.866], [4.577, 8.445, 1.172], [7.78, 7.336, 3.242], [1.094, 0.736, 10.032], [4.112, 3.606, 2.82], [6.818, 5.303, 6.463], [5.489, 10.688, 7.057], [7.335, 4.252, 9.716], [1.801, 4.038, 4.224]], "Sn": [[2.492, 8.678, 7.549], [10.594, 5.524, 0.753], [2.687, 7.237, 1.622], [2.397, 0.932, 5.252], [9.708, 2.329, 6.51], [5.053, 7.603, 10.017], [9.008, 3.161, 2.432], [5.873, 7.257, 2.426], [5.98, 1.724, 6.014], [2.919, 1.38, 10.643], [3.894, 10.176, 2.668], [9.308, 8.237, 2.348], [5.28, 9.225, 5.526], [0.068, 5.015, 4.611], [0.76, 9.614, 0.069], [7.478, 6.467, 5.074]]}}, "run_times": ["r²SCAN response to a field in our DFT code, 4 runs (98 to 103 atoms): 26 to 30 s each on one H100."]}